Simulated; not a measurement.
{"formula": "C7H11N3O2S", "space_group": "P-1", "property": "band gap under pressure", "method": {"name": "r²SCAN+rVV10, from cells of slightly less and more volume with the shape and atoms relaxed, at 0 K", "program": "dft", "known_error": "In our tests of r²SCAN on nine mostly stiff crystals without moments, the gap's dE/d ln V was on average 1.0 eV from the measured one and its dE/dP 7 meV per GPa, though a soft crystal's error per GPa can be many times that."}, "notes": ["Its molecules, chains or layers are only weakly bound to one another, so the modulus, and any slope per GPa, is rough.", "The remaining notes are on the crystal's structure and ground state.", "In a crystal of molecules, the gap in r²SCAN+rVV10 was typically 35 to 45% narrower than by G₀W₀ in our tests."], "structure": {"cell": {"a": 6.929, "b": 7.306, "c": 9.777, "alpha": 81.76, "beta": 73.12, "gamma": 64.35}, "sites": [["C", "2i", 0.0505, 0.2396, 0.3837], ["C", "2i", 0.1192, 0.2238, 0.2317], ["C", "2i", 0.1529, 0.2066, 0.9502], ["C", "2i", 0.1587, 0.7407, 0.5235], ["C", "2i", 0.2373, 0.2291, 0.4209], ["C", "2i", 0.3555, 0.6852, 0.1383], ["C", "2i", 0.3807, 0.6993, 0.2834], ["H", "2i", 0.0828, 0.1735, 0.8757], ["H", "2i", 0.1354, 0.285, 0.6305], ["H", "2i", 0.1718, 0.3487, 0.9201], ["H", "2i", 0.2269, 0.8263, 0.1113], ["H", "2i", 0.3122, 0.0817, 0.9526], ["H", "2i", 0.3133, 0.5585, 0.135], ["H", "2i", 0.4075, 0.2538, 0.5473], ["H", "2i", 0.4097, 0.8329, 0.2903], ["H", "2i", 0.4513, 0.8039, 0.7131], ["H", "2i", 0.5089, 0.6631, 0.0572], ["H", "2i", 0.5134, 0.5633, 0.3125], ["O", "2i", 0.1735, 0.7199, 0.3859], ["O", "2i", 0.3122, 0.7414, 0.5625], ["N", "2i", 0.2716, 0.2323, 0.5489], ["N", "2i", 0.3254, 0.2042, 0.1794], ["N", "2i", 0.3945, 0.2066, 0.2976], ["S", "2i", 0.0427, 0.7708, 0.8773]], "relaxed_in": "r²SCAN+rVV10", "starting_structure": "a measured one from the Crystallography Open Database"}, "values": {"gap_slope_with_pressure_meV_per_GPa": -98.5, "gap_slope_with_log_volume_eV": 1.44, "least_direct_gap_slope_with_log_volume_eV": 1.29, "hydrostatic_bulk_modulus_GPa": 14.6}, "ground_state": {"method": "r²SCAN+rVV10", "program": "dft", "energy_above_hull_meV_per_atom": 194, "band_gap_eV": 3.42, "magnetic_order": "none"}, "notes_on_the_results": {"notes": ["With 2% less and more volume (steps of 0.02 in ln V), and the shape and atoms relaxed, the pressure changes by +0.32 and −0.27 GPa, which is a bulk modulus of 14.6 GPa. Each 1% of volume changes a by 0.14%, b by 0.33% and c by 0.36%, and the angles too.", "The r²SCAN+rVV10 gap changes by −29 meV when squeezed and by +29 meV when stretched, so dE/d ln V is 1.44 eV and dE/dP is −98.5 meV per GPa.", "The least direct gap changes by −25 meV when squeezed and by +26 meV when stretched, so its dE/d ln V is 1.29 eV and its dE/dP is −88.3 meV per GPa.", "The remaining notes are on the crystal's structure and ground state.", "Its volume ends 8% smaller than in the measured structure from which it began. The calculation leaves out thermal and zero-point expansion."]}, "run_times": {"this_property": ["r²SCAN+rVV10 relaxation in a fixed cell, 11 runs (48 atoms, 120 k-points): from 19 s (1 step) to 2.2 min (11 steps) on 16 vCPUs (Intel Xeon), summing to 14 min.", "r²SCAN+rVV10 single point with band energies, 3 runs (48 atoms, 24 k-points, bands at 79 k-points): 19 to 27 s each on 16 vCPUs (Intel Xeon), summing to 69 s.", "Together these used 4.0 vCPU-hours."]}}